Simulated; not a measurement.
{"property": "migration barrier of a dopant or an impurity", "host": "Cu2O", "host_structure": "cuprite", "guest": "Ge", "defect": "interstitial Ge", "charge": 2, "unpaired_electrons": 0, "choice_of_charge": "A rough first look in r²SCAN tried the charges +4, +2 and 0, and set aside +4, for which it had no lowest form that held its carriers. This one was taken as the lowest of the rest over part of the gap. It needn't be the stable one at a given Fermi level.", "definition": "The highest point of the lowest path that was found on which the guest can travel without end in at least one direction, counted from the defect's lowest form (a form is a relaxed local minimum), at a fixed charge and spin. As for diffusion in equilibrium, the path needn't pass through that form, though a guest that starts there has to get out of it first. The guest may take a host atom's site while that atom stays beside it (within 3.3 Å for the lowest form, unless the path has a lower one, and about 4.7 Å on the way, or 0.3 Å more in the larger cell). It leaves out the energy to form the defect, and any trapping at others.", "method": "Plane-wave PAW DFT in our DFT code, on the host's r²SCAN lattice, with the supercell fixed and all atoms free. Forms were relaxed from many starts and joined by climbing-image elastic bands, in r²SCAN at 420 eV, in 96 sites with one mean-value k-point. The search then went on from its low forms and hops in 192 sites with one mean-value k-point. In all it took 88 relaxations and 60 bands in r²SCAN. r²SCAN's barrier is from single points on the deciding structures, at 520 eV with 2×2×2 k-points. HSE06's adds to each of those the change from r²SCAN to HSE06 in the 96-site cell, where both relaxed the forms and the bands. HSE06 had no search of its own. The barrier has no spin polarisation. Single points at 420 eV, with the searches' k-points, then tested the lowest form and the highest saddle against r²SCAN's triplet and, if that lay under 2.5 eV above, against a start with opposite spins. Warnings about magnetism can come from those. A charged cell has a uniform background, and no correction, which would nearly cancel in a barrier. There is no zero-point, thermal, spin–orbit or added dispersion term.", "known_errors": "Against measured barriers of interstitials, r²SCAN missed 13 in covalent semiconductors, mostly silicon, by 0.11 eV on average (at worst 0.75 too low); 5 of H, Li and He in TiO₂, SnO₂ and In₂O₃ by 0.42 eV on average (at worst 1.15 too low); and 10 loosely measured ones, most in nitrides, by 0.43 eV on average (at worst 1.15 too low). HSE06 did about as well. None was of a halogen or in HfO₂, ZrO₂ or Al₂O₃, and a measured barrier can include trapping or be along a harder direction. The search can miss a lower form or path. A second one, with other random starts and twice the effort, moved 3 of 97 barriers by over 0.1 eV. VASP, on the same structures, came within 0.02 eV of 18 r²SCAN barriers of closed-shell defects in hosts with a gap, on average, and 0.11 at worst.", "migration_barrier_eV": {"r2SCAN": 0.34, "HSE06": 0.38}, "r2SCAN_barrier_is_for_travel": "in all three dimensions", "directions": {"about": "These are r²SCAN's as relaxed, and those by extent count from form A. Directions and planes are in the conventional cell, and stand for their equivalents, which together may span more dimensions than one path does. All but the lowest had a lighter search, and so are upper bounds.", "r2SCAN_barriers_by_extent_of_travel_eV": {"in all three dimensions": 0.32}}, "path": {"about": "Structures and energies here are r²SCAN's as relaxed, before the final single points, and energies count from form A. A letter stands for all of a form's copies by symmetry, and a hop may be taken either way. Up to five of the lowest forms are listed, with those on the path. Other atoms than those named may lie well off their sites.", "forms": {"A": {"r2SCAN_energy_eV": 0.0, "is": "Ge 0.6 Å from a site of Cu, with a displaced Cu atom 2.3 Å from it. Nearest to the guest are 1 O at 1.89 Å and 1 Cu at 2.34 Å."}, "B": {"r2SCAN_energy_eV": 0.04, "is": "Ge between the sites. Nearest to the guest are 1 O at 1.95 Å and 1 Cu at 2.30 Å."}, "C": {"r2SCAN_energy_eV": 0.19, "is": "Ge between the sites. Nearest to the guest are 2 O at 2.25 Å and 6 Cu at 2.46 to 2.47 Å."}, "D": {"r2SCAN_energy_eV": 0.3, "is": "Ge 1.0 Å from a site of Cu, with a displaced Cu atom 2.4 Å from it. Nearest to the guest are 2 O at 1.89 to 1.92 Å."}, "E": {"r2SCAN_energy_eV": 0.38, "is": "Ge 0.9 Å from a site of Cu, with a displaced Cu atom 2.3 Å from it. Nearest to the guest are 1 O at 1.79 Å."}}, "hops": [{"hop": 1, "between": ["A", "B"], "largest_moves": "Ge by 0.9 Å, Cu by 0.9 Å and Cu by 0.8 Å", "r2SCAN_energies_along_it_eV": [-0.01, 0.01, 0.12, 0.06, 0.04]}, {"hop": 2, "between": ["C", "B"], "largest_moves": "Cu by 0.9 Å and Ge by 0.8 Å", "r2SCAN_energies_along_it_eV": [0.19, 0.32, 0.23, 0.08, 0.04], "is_the_highest": true}, {"hop": 3, "between": ["A", "A"], "largest_moves": "Cu by 2.4 Å and Ge by 0.9 Å", "r2SCAN_energies_along_it_eV": [-0.01, 0.01, 0.11, 0.19, 0.09, 0.02, -0.01]}], "a_sequence_of_hops_that_repeats": [1, 2, 2, 1, 3], "at_the_highest_saddle": "Nearest to the guest are 1 O at 2.00 Å, 1 Cu at 2.39 Å and 1 O at 2.49 Å.", "in_HSE06": "Its value is from another path than this one, which comes close in r²SCAN."}, "r2SCAN_as_relaxed_by_sites_in_the_supercell_eV": {"96": 0.29, "192": 0.32, "96, for the larger cell's form and saddle": 0.27}, "structures": {"about": "The cells are the host's r²SCAN ones. The atoms are those within 4.5 Å of the guest, in Å from it, as r²SCAN relaxed them. The saddle needn't lie beside the lowest form.", "space_group": "Pn-3m (224)", "conventional_cell_ang": [[4.246, 0.0, 0.0], [0.0, 4.246, 0.0], [0.0, 0.0, 4.246]], "supercell_ang": [[8.491, 8.491, 8.491], [-8.491, 8.491, -8.491], [-8.491, 8.491, 8.491]], "lowest_form": ["Ge 0.00 0.00 0.00", "O 0.66 1.25 -1.25", "Cu -2.33 0.04 -0.06", "Cu 1.62 0.08 2.02", "Cu 1.62 -2.02 -0.09", "O -2.04 -1.32 1.31", "Cu 1.70 2.36 -0.18", "Cu 1.70 0.18 -2.36", "Cu -0.61 2.11 1.97", "Cu -0.61 -1.97 -2.12", "O 2.73 -0.95 0.95", "Cu -0.74 -2.22 2.21", "Cu -0.50 2.27 -2.27", "O 0.44 1.06 3.05", "O 0.44 -3.05 -1.07", "Cu -2.81 2.41 -0.19", "Cu -2.81 0.18 -2.42", "O -1.61 3.25 0.93", "O -1.62 -0.94 -3.26", "Cu -2.94 -0.13 2.38", "Cu -2.94 -2.39 0.12", "Cu 3.83 0.09 -0.09", "O -3.82 1.15 -1.16", "Cu -0.61 0.04 4.17", "Cu -0.61 -4.18 -0.05", "O 2.67 3.32 1.03", "O 2.67 -1.03 -3.32", "Cu -0.56 4.36 -0.08", "Cu -0.56 0.07 -4.37", "O 0.54 -3.14 3.14"], "highest_saddle": ["Ge 0.00 0.00 0.00", "O -1.36 -1.34 0.58", "Cu -0.29 -0.22 2.36", "O 1.30 1.32 -1.66", "Cu 2.42 0.18 -0.63", "Cu 0.15 2.43 -0.61", "Cu -0.24 -2.47 -0.44", "Cu -2.48 -0.21 -0.43", "Cu 0.15 0.18 -2.61", "O 1.05 1.08 2.74", "O 3.12 -1.02 0.61", "O -1.05 3.12 0.63", "Cu 2.04 -2.05 1.71", "Cu -2.09 2.05 1.73", "Cu 2.12 2.14 1.69", "Cu -2.20 -2.17 1.98", "O 1.09 -3.17 -1.51", "O -3.20 1.11 -1.49", "O -1.02 -1.00 -3.42", "Cu -2.15 -2.13 -2.49", "Cu 2.15 -2.08 -2.55", "Cu -2.11 2.17 -2.54", "O 0.98 -3.12 2.78", "Cu 2.32 2.35 -2.76", "O -3.17 1.00 2.79", "Cu 2.12 0.05 3.83", "Cu 0.03 2.14 3.83", "Cu -0.10 -2.15 3.92"]}, "warnings_in_any_run_including_those_set_aside": {"cutoff_below_recommended": "The cutoff of 420 eV is below the recommended 500 eV.", "barrier_in_doubt": "The path is highest at an end point, so it has no barrier, to the accuracy of force_tolerance.", "neb_end_point": "The last end point is at least 0.193 eV higher than another geometry on the same side of the energy maximum, so the barrier from this end point is underestimated.", "lost_moment": "An atom or the cell lost its initial magnetic moment."}, "run_times": ["a first look at one charge, with several r²SCAN relaxations side by side, in our DFT code (97 atoms): 304 s on 16 vCPUs (AMD EPYC).", "a stretch of the search, which is many r²SCAN relaxations and elastic bands, in our DFT code, 6 runs (97 to 193 atoms): 3,293 to 8,621 s each on 16 vCPUs (AMD EPYC).", "r²SCAN single point, in our DFT code, 2 runs (97 atoms): 35 to 36 s each on 16 vCPUs (AMD EPYC).", "r²SCAN single point, at the higher cutoff and on the finer mesh, in our DFT code, 8 runs (193 atoms): 319 to 354 s each on 16 vCPUs (AMD EPYC).", "relaxations in r²SCAN and then in HSE06, in our DFT code, 3 runs (97 atoms): 156 to 252 s each on 16 vCPUs (AMD EPYC).", "elastic bands in r²SCAN and then in HSE06, with their ends' relaxations, in our DFT code, 5 runs (97 atoms): 888 to 2,825 s each on 16 vCPUs (AMD EPYC).", "HSE06 single point, in our DFT code (97 atoms): 112 s on 16 vCPUs (AMD EPYC).", "r²SCAN single points that test a closed shell against spin-polarised states, in our DFT code (193 atoms): 709 s on 16 vCPUs (AMD EPYC).", "r²SCAN and HSE06 single points that test a closed shell against spin-polarised states, in our DFT code, 2 runs (97 atoms): 699 to 752 s each on 16 vCPUs (AMD EPYC)."]}